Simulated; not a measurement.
{"formula": "TiMoIr6", "space_group": "P4/mmm", "property": "Bader charges", "method": {"name": "r²SCAN, with Bader's analysis of the density", "program": "our DFT code", "known_error": "In our tests on over 100 crystals, our DFT code's and VASP's mean charges of an element differed by 0.01 e in the median, and by about 0.3 e at most, in perchlorates, where our DFT code's match a calculation with all the electrons."}, "notes": ["A Bader charge is not an oxidation state: in a salt it's usually smaller, and in an alloy it also counts how the atoms share the space.", "Our own script averages the atoms' charges, and gives any maximum of the density on a bond between two like atoms of a non-metal or metalloid to those atoms.", "Electrons between the atoms, as in an electride, count as an atom's unless the density has a maximum there.", "The values leave out spin–orbit coupling."], "structure": {"cell": {"a": 5.453, "c": 3.859}, "sites": [["Ti", "1a", 0, 0, 0], ["Mo", "1c", 0.5, 0.5, 0], ["Ir", "2f", 0, 0.5, 0], ["Ir", "4k", 0.2522, 0.2522, 0.5]], "relaxed_in": "r²SCAN", "starting_structure": "a calculated one from the Alexandria database"}, "values": {"mean_charges_e": {"Ti": 1.65, "Mo": 1.25, "Ir": -0.48}, "mean_basin_volumes_Å3": {"Ti": 8.4, "Mo": 11.4, "Ir": 15.8}}, "ground_state": {"method": "r²SCAN", "program": "our DFT code", "energy_above_hull_meV_per_atom": 0, "magnetic_order": "none"}, "run_times": {"this_property": ["Our DFT code, r²SCAN single point with Bader charges (8 atoms, 784 k-points): 41 s on 4 vCPUs (Intel Xeon)."]}}